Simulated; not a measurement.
{"material": "amorphous Al₃₉Sn₃₉Zn₂₂ oxide", "family": "amorphous oxide semiconductors", "design": {"base": "Zn", "second": "Al", "second_percent": 39, "third": "Sn", "third_percent": 39, "fourth": null, "fourth_percent": 0}, "nominal_atomic_percent": {"Al": 15.09, "O": 61.32, "Sn": 15.09, "Zn": 8.51}, "method": "One cell of this glass, which learned potentials quenched from the melt and DFT then relaxed. One cell's values scatter about the glass's. Springs kept the hot anions from pairing. So fast a quench leaves more disorder than a real glass has, and the composition may really crystallise or unmix. VASP then calculated the cells in r²SCAN+rVV10 at one k-point, without spin. A cell counts as relaxed if no force is over 0.15 eV/Å. A learned potential proposes how the ions follow a strain or a field, and directions in which it slides are pinned. That can leave one cell's modulus a fifth too high. The moduli are Voigt's averages, an upper bound. Neighbours are counted within 1.32 times the cation's usual distance to its three nearest anions, and their means are over the cations. The mean bond length averages each kind of bond's median. The formation energy is from the elements' crystals and molecules, whose runs had their own cutoff and k-meshes, with no correction. The electrons' responses are plain r²SCAN's. The spectrum is of independent electrons on a finer mesh, with the empty bands raised by HSE06's shift. Tauc's line is fitted where α is 30,000 to 200,000 per cm, and no gap is given where it ends well below the cells' lowest transitions. The index is at 633 nm, from ε∞ in a finite field, with that spectrum's dispersion.", "check_against_measurements": {"summary": "Against measurements on dense films and bulk glasses of oxides and oxynitrides, this method's mean error, and its root-mean-square error in a change, were: density 1% low and 5% (45 cases); Young's modulus 18% low and 21% (29 cases); index 1% high and 3% (34 cases); dielectric constant κ 3% low and 37% (76 cases); Tauc gap 13% low and 23% (31 cases, and 1 with no value). Over amorphous materials of all sorts, they were 1% high and 2% for 50 bond lengths, and 1% high and 13% for 53 coordination numbers. No formation energy or thermal conductivity was compared.", "properties": {"density": {"bar": "met", "least_change_taken_as_resolved": "12%"}, "Young's modulus": {"bar": "missed, with an error in a change of 21% (23% among films), against a bar of 11% and 64% for predicting no change", "least_change_taken_as_resolved": "26%"}, "refractive index": {"bar": "missed, with an error in a change of 4.1% among films, against a bar of 3.5% and 19% for predicting no change", "least_change_taken_as_resolved": "7%"}, "dielectric constant κ": {"bar": "missed, with an error in a change of 37% (45% among films), against a bar of 15% and 90% for predicting no change", "least_change_taken_as_resolved": "57%"}, "mean bond length": {"bar": "missed, with an error in a change of 2.7% among films, against a bar of 2% and 22% for predicting no change", "least_change_taken_as_resolved": "4%"}, "mean coordination number": {"bar": "missed, with an error in a change of 13% (15% among films), against a bar of 10% and 69% for predicting no change", "least_change_taken_as_resolved": "17%"}}}, "atoms_in_the_cell": {"Al": 16, "O": 63, "Sn": 15, "Zn": 9}, "density_g_per_cm3": 5.256, "youngs_modulus_gpa": 141.564, "mean_coordination": 5.1, "mean_bond_length_angstrom": 1.96, "formation_energy_ev_per_atom": -2.304, "static_dielectric_constant": 12.575, "refractive_index": 1.897, "bulk_modulus_gpa": 127.627, "shear_modulus_gpa": 53.821, "electronic_dielectric_constant": 3.489, "hse06_gap_between_levels_at_gamma_ev": 3.166, "failures": [], "structure_from_the_learned_potential": {"cubic_cell_side_angstrom": 10.648, "positions_angstrom": {"Al": [[5.079, 4.824, 0.365], [2.768, 9.094, 2.801], [8.807, 6.939, 1.4], [4.999, 4.501, 8.445], [0.851, 6.171, 3.074], [8.323, 10.462, 5.222], [2.953, 7.219, 4.789], [9.115, 2.936, 4.222], [6.34, 2.055, 9.57], [6.338, 2.861, 2.842], [0.606, 9.449, 5.138], [1.189, 3.287, 3.393], [5.628, 7.998, 1.851], [4.116, 9.372, 7.101], [0.334, 8.75, 0.48], [1.82, 4.142, 8.306]], "O": [[6.612, 1.648, 7.848], [3.163, 10.014, 8.408], [9.857, 6.78, 2.85], [9.291, 1.44, 5.339], [6.941, 6.213, 4.632], [5.617, 5.714, 9.572], [0.363, 1.802, 0.137], [9.221, 7.713, 8.866], [3.225, 4.856, 0.348], [10.486, 1.028, 8.211], [5.986, 0.447, 10.331], [4.129, 5.897, 4.646], [3.442, 0.088, 3.345], [5.47, 1.399, 2.563], [1.106, 4.643, 2.21], [3.855, 8.797, 1.28], [4.638, 8.326, 3.646], [9.247, 5.054, 7.712], [2.018, 8.715, 4.412], [0.603, 9.134, 6.832], [0.622, 9.79, 9.745], [8.844, 0.526, 1.554], [10.48, 4.098, 4.52], [5.126, 3.303, 9.77], [3.557, 7.654, 9.591], [0.663, 4.48, 9.719], [6.405, 9.616, 2.171], [2.353, 2.729, 9.321], [5.676, 3.631, 4.262], [0.807, 3.595, 6.945], [2.402, 2.961, 4.6], [8.079, 3.65, 5.585], [6.071, 4.106, 1.606], [3.174, 0.457, 0.044], [2.141, 2.304, 2.016], [8.074, 3.124, 2.816], [7.863, 2.67, 10.199], [8.453, 10.411, 9.448], [7.327, 7.214, 2.306], [6.233, 8.423, 0.025], [10.483, 2.183, 3.146], [4.871, 6.37, 1.528], [0.925, 7.119, 0.126], [3.384, 4.87, 7.853], [1.073, 6.062, 7.794], [9.268, 6.642, 5.662], [7.067, 9.078, 4.768], [9.247, 8.546, 0.835], [5.504, 9.212, 8.211], [4.479, 10.368, 5.711], [1.122, 0.508, 4.884], [6.098, 4.308, 7.112], [1.418, 6.177, 4.798], [2.146, 1.275, 7.072], [1.121, 9.681, 1.852], [2.218, 7.206, 2.516], [6.631, 7.048, 7.126], [8.463, 9.953, 6.88], [6.884, 0.934, 4.848], [9.603, 9.36, 4.395], [4.389, 2.412, 6.148], [8.915, 5.6, 0.292], [3.64, 7.797, 6.428]], "Sn": [[6.378, 2.567, 6.037], [2.975, 6.862, 0.677], [4.439, 9.618, 10.038], [1.86, 0.758, 9.109], [0.313, 1.718, 6.387], [3.08, 1.143, 5.241], [7.663, 5.483, 6.483], [7.608, 9.965, 0.583], [0.091, 5.343, 6.127], [9.886, 9.467, 8.203], [8.378, 7.633, 4.124], [1.677, 3.494, 0.481], [5.541, 10.301, 3.844], [0.111, 0.787, 1.854], [10.15, 6.05, 9.303]], "Zn": [[8.1, 3.916, 0.979], [3.769, 1.237, 1.702], [5.568, 7.41, 5.494], [9.331, 1.623, 9.71], [5.624, 5.471, 3.328], [6.336, 7.4, 8.969], [3.889, 4.104, 5.244], [2.872, 6.839, 7.976], [6.988, 10.408, 7.989]]}}, "structure_relaxed_by_dft": {"cubic_cell_side_angstrom": 10.636, "positions_angstrom": {"Al": [[5.071, 4.812, 0.362], [2.762, 9.087, 2.791], [8.79, 6.93, 1.398], [4.992, 4.492, 8.434], [0.848, 6.168, 3.074], [8.319, 10.453, 5.206], [2.953, 7.216, 4.788], [9.114, 2.937, 4.218], [6.331, 2.055, 9.562], [6.336, 2.859, 2.838], [0.609, 9.444, 5.12], [1.195, 3.29, 3.384], [5.62, 7.983, 1.851], [4.109, 9.366, 7.097], [0.332, 8.735, 0.478], [1.815, 4.135, 8.294]], "O": [[6.614, 1.655, 7.84], [3.151, 9.993, 8.405], [9.841, 6.77, 2.847], [9.285, 1.436, 5.324], [6.947, 6.192, 4.621], [5.608, 5.705, 9.56], [0.348, 1.802, 0.154], [9.209, 7.704, 8.843], [3.218, 4.843, 0.341], [10.474, 1.034, 8.198], [5.979, 0.452, 10.324], [4.129, 5.892, 4.649], [3.444, 0.085, 3.344], [5.47, 1.394, 2.564], [1.103, 4.647, 2.203], [3.853, 8.783, 1.284], [4.64, 8.303, 3.65], [9.233, 5.048, 7.708], [2.02, 8.708, 4.403], [0.592, 9.138, 6.815], [0.618, 9.78, 9.736], [8.815, 0.501, 1.608], [10.476, 4.101, 4.512], [5.115, 3.299, 9.759], [3.545, 7.651, 9.587], [0.658, 4.472, 9.707], [6.391, 9.601, 2.169], [2.336, 2.717, 9.306], [5.67, 3.621, 4.259], [0.803, 3.588, 6.937], [2.394, 2.963, 4.604], [8.082, 3.64, 5.585], [6.066, 4.096, 1.599], [3.167, 0.459, 0.043], [2.158, 2.318, 2.019], [8.07, 3.131, 2.818], [7.854, 2.673, 10.191], [8.444, 10.401, 9.443], [7.311, 7.205, 2.301], [6.222, 8.415, 0.027], [10.476, 2.188, 3.138], [4.861, 6.355, 1.525], [0.918, 7.106, 0.118], [3.38, 4.857, 7.84], [1.077, 6.053, 7.791], [9.264, 6.645, 5.662], [7.071, 9.071, 4.757], [9.235, 8.533, 0.829], [5.495, 9.206, 8.206], [4.474, 10.351, 5.704], [1.123, 0.508, 4.859], [6.089, 4.306, 7.101], [1.418, 6.18, 4.793], [2.145, 1.258, 7.058], [1.121, 9.663, 1.845], [2.208, 7.204, 2.51], [6.621, 7.04, 7.114], [8.453, 9.945, 6.867], [6.878, 0.929, 4.848], [9.6, 9.353, 4.377], [4.388, 2.396, 6.146], [8.905, 5.593, 0.29], [3.629, 7.795, 6.423]], "Sn": [[6.376, 2.564, 6.026], [2.967, 6.846, 0.677], [4.436, 9.608, 10.034], [1.858, 0.75, 9.093], [0.317, 1.716, 6.373], [3.077, 1.14, 5.23], [7.655, 5.475, 6.475], [7.596, 9.954, 0.586], [0.093, 5.341, 6.122], [9.869, 9.463, 8.194], [8.369, 7.622, 4.121], [1.671, 3.484, 0.478], [5.537, 10.286, 3.843], [0.095, 0.775, 1.861], [10.138, 6.045, 9.291]], "Zn": [[8.098, 3.915, 0.984], [3.775, 1.243, 1.697], [5.561, 7.395, 5.479], [9.319, 1.642, 9.673], [5.612, 5.461, 3.316], [6.326, 7.395, 8.956], [3.882, 4.103, 5.252], [2.88, 6.832, 7.972], [6.978, 10.399, 7.978]]}}, "run_times": ["melt and quench on the learned potential PET-MAD-S 1.6 (with VASP's single points, to correct its pressure), 6 runs (96 to 103 atoms): 2,092 to 3,452 s each on 16 vCPUs (AMD EPYC, Intel Xeon).", "r²SCAN+rVV10 relaxation in VASP, 6 runs (96 to 103 atoms): 645 to 1,728 s each on 16 vCPUs (AMD EPYC, Intel Xeon).", "r²SCAN response to a field in VASP, 4 runs (96 to 103 atoms): 1,987 to 2,885 s each on 16 vCPUs (AMD EPYC).", "r²SCAN+rVV10 force constants in VASP, 4 runs (96 to 103 atoms): 1,277 to 1,747 s each on 16 vCPUs (AMD EPYC, Intel Xeon).", "r²SCAN+rVV10 elastic constants in VASP, 6 runs (96 to 103 atoms): 1,712 to 3,893 s each on 16 vCPUs (AMD EPYC, Intel Xeon).", "HSE06 levels in VASP, 4 runs (96 to 103 atoms): 241 to 288 s each on 16 vCPUs (AMD EPYC, Intel Xeon).", "r²SCAN optical spectrum in VASP, 4 runs (96 to 103 atoms): 860 to 1,607 s each on 16 vCPUs (AMD EPYC, Intel Xeon)."]}